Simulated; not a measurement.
{"formula": "NaLiHfF6", "space_group": "P-31c", "property": "refractive index and optical absorption", "method": {"name": "r²SCAN by independent particles, moved to HSE06's gap, without excitons, local fields, phonons or spin–orbit coupling", "program": "dft", "known_error": "In our tests on 54 crystals with direct gaps over 1.2 eV, it missed the refractive index measured below the gap by 3% on average, while Abbe numbers were about a quarter too high, and absorption near the edge was often only half the measured."}, "notes": ["The onsets rest on HSE06's gap, which is too narrow in such halides, and leave out excitons, which lower a real edge and so take back part of that error. In our tests on five, that gap lay from 1.5 eV under the measured edge of absorption to 0.3 above it.", "The remaining notes are on the crystal's structure and ground state.", "The gap of a halide in r²SCAN is typically 25 to 35% too narrow, by our tests."], "values": {"refractive_index_at_long_wavelengths": 1.43, "electronic_permittivity": 2.06, "refractive_index_at_589_nm": 1.44, "refractive_index_at_589_nm_by_polarisation": {"across c": 1.45, "along c": 1.43}, "birefringence_at_long_wavelengths": 0.023, "birefringence_at_589_nm": 0.024, "abbe_number": 94, "onset_of_direct_absorption_at_1_per_μm_eV": 10.04, "onset_above_band_gap_eV": 0.13, "onset_of_direct_absorption_at_10_per_μm_eV": 10.09, "direct_absorption_at_589_nm_per_μm": 0, "efficiency_of_an_ideal_solar_cell_0.5_μm_thick_by_direct_absorption_percent": 0.0}, "structure": {"cell": {"a": 5.277, "c": 9.736}, "sites": [["Na", "2b", 0, 0, 0], ["Li", "2c", "1/3", "2/3", 0.25], ["Hf", "2d", "2/3", "1/3", 0.25], ["F", "12i", 0.0035, 0.3597, 0.6383]], "relaxed_in": "r²SCAN", "starting_structure": "a calculated one from the Alexandria database"}, "ground_state": {"method": "r²SCAN", "program": "dft", "energy_above_hull_meV_per_atom": 35, "magnetic_order": "none"}, "notes_on_the_results": {"notes": ["Every transition is moved up by 1.46 eV, which makes the least direct gap 9.95 eV, as in HSE06. The band gap in HSE06 is 9.91 eV, and without phonons nothing is absorbed between the two.", "The transition across r²SCAN's least direct gap, at Γ, is weak: its Kane energy 2|p|²/m is 0.39 eV, as a mean over polarisations (0.06 across c and 1.1 along c). That is summed over the 3 transitions within about 0.03 eV of the lowest. The first transition at that point whose mean Kane energy is 1 eV or more lies 0.17 eV higher.", "The polarisations' onsets lie close together: their spread, from where one reaches 1 per μm to where all do, is 0.01 eV.", "Up to 17 eV, the mean ε₂, smoothed by 0.1 eV, has peaks of 4.6 at 10.7 eV, 1.1 at 12.6 eV and 2.8 at 14.6 eV."]}, "run_times": {"this_property": ["HSE06 single point (18 atoms, 32 k-points): 7 s on 16 vCPUs (AMD EPYC).", "r²SCAN single point with independent-particle optics (18 atoms, 75 k-points, 153 bands, k·p interpolation between the k-points): 2.0 min on 4 vCPUs (AMD EPYC).", "r²SCAN single point with independent-particle optics (18 atoms, 75 k-points, 1 k-point for the optics, 53 empty bands): 15 s on 4 vCPUs (AMD EPYC).", "Together these used 11 vCPU-minutes."]}}